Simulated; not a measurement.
{"formula": "AlCrTaO6", "space_group": "P4_2nm", "property": "orbital make-up of the electronic states", "method": {"name": "r²SCAN+U (U = 1 eV on Cr), with Löwdin's projections of the states", "program": "our DFT code", "known_error": "In our tests on eleven compounds of Cr to Ni, VASP's U, which acts on other orbitals than our DFT code's, gave the d states 1 to 9 points more of the valence edge, in one made the lowest empty state another band's, and moved the d states' centre up by up to 0.4 eV and the anion's p down by up to 0.6 in the five where those were compared, while another choice of orbitals often changes a share by 10 to 60% of itself."}, "notes": ["Our DFT code projects the states on free atoms' orbitals, made orthogonal by Löwdin's method, and our own script averages over energy, so counts and shares are approximate.", "A shell's centre is the mean energy of the middle 80% of its filled states, over all its element's atoms, and its marks are the means around their 10% and 90% points. Its count includes its share of the bonds, so a formally empty shell has one too.", "What a shell has below the lowest energy that is counted, as in the 2s bands of N, O and F, is left out, so its count can be short.", "Energies are from the valence-band top, and states are counted down to −12 eV. A shell may have gaps between its marks, so its centre is a mean and needn't be a level. Weight in a distant band can pull a mark far out, and the centre too.", "The U lowers the filled states of the shell that it acts on and raises the empty ones, so these figures depend on its size.", "The shares of the highest filled and the lowest empty state are means over any states that are degenerate with them. Those within 0.3 eV can differ, since a flatter band nearby can outweigh that state.", "The rest of the states lies in shells that aren't named, such as most elements' outer s, or in no orbital, as between the atoms. Most metals' empty p shells aren't projected on, so their neighbours' counts and shares take in part of that weight.", "These states are calculated without spin–orbit coupling, which would split Ta 5d.", "The remaining notes are on the crystal's structure and ground state.", "r²SCAN+U can choose the wrong magnetic order, or give one to a crystal that really has none."], "caution": "The crystal's structure or ground state is in some doubt; see the notes after the results.", "values": {"filled_shells": {"Al 3p": {"electrons_per_atom": 0.6, "centre_eV": -4.69, "lower_mark_eV": -6.2, "upper_mark_eV": -2.1}, "Cr 3d": {"electrons_per_atom": 3.9, "centre_eV": -3.19, "lower_mark_eV": -5.8, "upper_mark_eV": -0.6}, "Ta 5d": {"electrons_per_atom": 2.3, "centre_eV": -4.51, "lower_mark_eV": -6.4, "upper_mark_eV": -2.1}, "O 2p": {"electrons_per_atom": 5.0, "centre_eV": -3.23, "lower_mark_eV": -5.8, "upper_mark_eV": -1.1}}, "shares_within_0.3_eV_of_the_valence_band_top_percent": {"O 2p": 63, "Cr 3d": 32, "Ta 5d": 1, "the rest": 2}, "shares_within_0.3_eV_of_the_conduction_band_bottom_percent": {"Cr 3d": 60, "O 2p": 33, "Ta 5d": 4, "the rest": 3}, "shares_of_the_highest_filled_state_percent": {"O 2p": 62, "Cr 3d": 35, "Ta 5d": 1, "the rest": 2}, "shares_of_the_lowest_empty_state_percent": {"Cr 3d": 60, "O 2p": 31, "Ta 5d": 5, "the rest": 3}, "other_spins_edge_below_the_valence_band_top_eV": 0.19, "other_spins_edge_above_the_conduction_band_bottom_eV": 1.77, "top_and_bottom_have_opposite_spins": false}, "structure": {"cell": {"a": 4.515, "c": 8.84}, "sites": [["Al", "2a", 0, 0, 0], ["Cr", "2a", 0, 0, 0.331], ["Ta", "2a", 0, 0, 0.6618], ["O", "4c", 0.1904, 0.1904, 0.165], ["O", "4c", 0.2019, 0.2019, 0.8368], ["O", "4c", 0.2029, 0.2029, 0.4971]], "relaxed_in": "r²SCAN+U (U = 1 eV on Cr)", "starting_structure": "a calculated one from the Alexandria database"}, "ground_state": {"method": "r²SCAN+U", "program": "our DFT code", "energy_above_hull_meV_per_atom": 59, "magnetic_order": "ferromagnetic"}, "notes_on_the_results": {"notes": ["The remaining notes are on the crystal's structure and ground state.", "The electrons with a U may settle in several states, and this is the lowest that a search found in this cell.", "In our tests on oxides of tetravalent or pentavalent Cr, so narrow a gap in r²SCAN with a U was typically a quarter of HSE06's. So it may be several times too narrow, though the only one that we could set against measurement was too wide."]}, "run_times": {"this_property": ["Our DFT code, r²SCAN+U single point with density of states (18 atoms, 196 k-points, 1,008-point k-mesh for the density of states, spin-polarised): 51 s on 16 vCPUs (AMD EPYC)."]}}